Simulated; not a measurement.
{"formula": "FeRh4In3", "space_group": "P4/mmm", "property": "Bader charges", "method": {"name": "r²SCAN, with Bader's analysis of the density", "program": "our DFT code", "known_error": "In our tests on over 100 crystals, our DFT code's and VASP's mean charges of an element differed by 0.01 e in the median, and by about 0.3 e at most, in perchlorates, where our DFT code's match a calculation with all the electrons."}, "notes": ["A Bader charge is not an oxidation state: in a salt it's usually smaller, and in an alloy it also counts how the atoms share the space.", "Our own script averages the atoms' charges, and gives any maximum of the density on a bond between two like atoms of a non-metal or metalloid to those atoms.", "Electrons between the atoms, as in an electride, count as an atom's unless the density has a maximum there.", "The remaining notes are on the crystal's structure and ground state.", "r²SCAN puts the magnetic metals Cr, Fe and Co too low in energy beside many of their compounds, so one that has been made can seem unstable, most of all where that element is among its competing phases.", "r²SCAN can give a metal moments that are too large, or that the real one lacks, and can choose the wrong order."], "caution": "The crystal's structure or ground state is in some doubt; see the notes after the results.", "structure": {"cell": {"a": 3.097, "c": 13.084}, "sites": [["Fe", "1a", 0, 0, 0], ["Rh", "2h", 0.5, 0.5, 0.1086], ["Rh", "2h", 0.5, 0.5, 0.3694], ["In", "1b", 0, 0, 0.5], ["In", "2g", 0, 0, 0.2405]], "relaxed_in": "r²SCAN", "starting_structure": "a calculated one from the Alexandria database"}, "values": {"mean_charges_e": {"Fe": 0.73, "Rh": -0.68, "In": 0.67}, "mean_basin_volumes_Å3": {"Fe": 10.5, "Rh": 17.6, "In": 14.9}}, "ground_state": {"method": "r²SCAN", "program": "our DFT code", "energy_above_hull_meV_per_atom": 7, "magnetic_order": "antiferromagnetic", "kind_of_order_is_decided_in_this_method": false}, "notes_on_the_results": {"notes": ["The remaining notes are on the crystal's structure and ground state.", "The magnetic order is undecided, since the lowest states are too close to rank with confidence."]}, "run_times": {"this_property": ["Our DFT code, r²SCAN single point with Bader charges (16 atoms, 338 k-points, spin-polarised): 38 s on 16 vCPUs (AMD EPYC)."]}}